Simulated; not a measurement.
{"formula": "Ca2CuZn2P3", "space_group": "P6_3/mmc", "property": "surface energy and band edges", "of": {"face": "(0 0 0 1)", "termination": "Zn, with P at 0.70 Å beneath it as cut"}, "method": {"name": "r²SCAN on a slab, with HSE06 for the band edges that are marked so", "program": "dft", "known_error": "In our tests on ten faces, ionisation energies were on average 0.4 eV off in HSE06 and 0.8 in r²SCAN, and up to 1.1 and 1.7 too low (MgO), and seven faces' affinities 0.3 and 0.4 eV off on average, and up to 0.9 and 1.2; the surface energy is untested."}, "notes": ["The cut breaks 14.3 Zn–P (2.52 Å) bonds per nm², besides 21.5 Zn–Zn (2.95 Å) contacts, for the two new faces together.", "The slab is bare and stoichiometric. A learned potential (PET-OMat) chose its cut and starting positions, from which r²SCAN relaxed it, with its middle held. A reconstruction may have been missed."], "caution": "The crystal's structure or ground state is in some doubt; see the notes after the results.", "values": {"surface_energy_J_per_m2": 0.58, "ionisation_energy_eV": 3.85, "electron_affinity_eV": 3.42, "ionisation_energy_hse06_eV": 4.0, "electron_affinity_hse06_eV": 3.12, "gap_at_face_eV": 0.43, "tensile_surface_stress_averaged_over_directions_N_per_m": 0.8, "outer_atoms_move_out_from_slab_middle_A": {"Zn": -0.22}}, "structure": {"cell": {"a": 4.015, "c": 21.465}, "sites": [["Ca", "4e", 0, 0, 0.1586], ["Cu", "2c", "1/3", "2/3", 0.25], ["Zn", "4f", "1/3", "2/3", 0.5424], ["P", "2d", "1/3", "2/3", 0.75], ["P", "4f", "1/3", "2/3", 0.0749]], "relaxed_in": "r²SCAN", "starting_structure": "a measured one from the Crystallography Open Database", "slab": {"atoms": 32, "thickness_A": 42.9, "surface_cell": {"a": 4.01, "b": 4.01, "gamma": 120.0}}}, "ground_state": {"method": "r²SCAN", "program": "dft", "energy_above_hull_meV_per_atom": 0, "magnetic_order": "none"}, "notes_on_the_results": {"notes": ["The remaining notes are on the crystal's structure and ground state.", "In r²SCAN, a gap as narrow as this crystal's is often half the real one, or less."]}, "run_times": {"this_property": ["The learned potential PET-OMat, first guess at the structure, which DFT may not use (16 atoms): 7 s on 4 vCPUs (AMD EPYC).", "The learned potential PET-OMat, screening and relaxations of candidate slabs, 3 runs (at most 128 atoms): from 46 s (1 face) to 6.2 min (14 faces) on 16 vCPUs (AMD EPYC), summing to 8.7 min.", "r²SCAN relaxation in a fixed cell, 2 runs (36 k-points, cell with vacuum): 21 s (16 atoms, 4 steps) and 31 s (32 atoms, 2 steps) on 4 vCPUs (Intel Xeon).", "r²SCAN relaxation in a fixed cell, 5 runs (cell with vacuum): from 58 s (64 atoms, 6 k-points, 6 steps) to 3.1 min (96 atoms, 18 k-points, 5 steps) on 16 vCPUs, summing to 10 min.", "r²SCAN single point, 5 runs: from 5 s (16 atoms, 16 k-points, cell with vacuum) to 33 s (16 atoms, 170 k-points) on 4 vCPUs, summing to 99 s.", "r²SCAN single point, 7 runs: from 18 s (64 atoms, 5 k-points, cell with vacuum) to 3.2 min (144 atoms, 10 k-points, cell with vacuum) on 16 vCPUs, summing to 12 min.", "r²SCAN single point with band energies, 2 runs: 11 s (16 atoms, 98 k-points, bands at 1 k-point) and 91 s (32 atoms, 49 k-points, bands at 16 k-points, cell with vacuum) on 4 vCPUs (Intel Xeon).", "r²SCAN single point with band energies (144 atoms, 10 k-points, bands at 10 k-points, cell with vacuum): 3.2 min on 16 vCPUs (AMD EPYC).", "HSE06 single point with band energies (16 atoms, 98 k-points, bands at 1 k-point): 33 s on 16 vCPUs (Intel Xeon).", "HSE06 single point, 3 runs (cell with vacuum): from 14 s (16 atoms, 16 k-points) to 5.3 min (96 atoms, 3 k-points) on 16 vCPUs (Intel Xeon), summing to 10 min.", "Together these used 12 vCPU-hours.", "These runs were for 3 cuts of its faces together."]}}